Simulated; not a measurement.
{"formula": "Rb3Mn4F12", "space_group": "Im-3m", "property": "plasma frequency and Fermi velocity", "method": {"name": "r²SCAN+U (U = 1.7 eV on Mn)", "program": "The DFT code and BoltzTraP2 26.3.1", "known_error": "In our tests on 28 metals, its plasma frequencies missed the measured ones by 13% in the median and were mostly too high, most of all in the magnets Fe and FeSn, at 1.7 and 2.6 times the measured."}, "notes": ["BoltzTraP2 interpolated the bands from 35 irreducible k-points. The sums over the Fermi surface are at 300 K, without spin–orbit coupling. The plasma frequency is Drude's, unscreened. All electrons are taken to have one mean free path λ, which isn't calculated. Correlations that make electrons heavier are left out.", "These figures depend on the U, and this method can leave a real Mott insulator metallic.", "These are the figures of the magnetic order that is given, and can change much with that order.", "The remaining notes are on the crystal's structure and ground state.", "r²SCAN+U can choose the wrong magnetic order, or give one to a crystal that really has none."], "caution": "The crystal's structure or ground state is in some doubt; see the notes after the results.", "structure": {"cell": {"a": 8.307}, "sites": [["Rb", "6b", 0, 0.5, 0.5], ["Mn", "8c", 0.25, 0.25, 0.25], ["F", "24h", 0, 0.2552, 0.2552]], "relaxed_in": "r²SCAN+U (U = 1.7 eV on Mn)", "starting_structure": "a calculated one from the Alexandria database"}, "values": {"plasma_frequency_eV": 1.8, "rms_fermi_velocity_1e5_m_per_s": 3.44, "resistivity_times_mean_free_path_1e-16_ohm_m2": 52.9, "spin_polarisation_of_current_percent": 100}, "ground_state": {"method": "r²SCAN+U", "program": "dft", "energy_above_hull_meV_per_atom": 14, "magnetic_order": "ferromagnetic"}, "notes_on_the_results": {"notes": ["The mean plasma frequency is 1.80 eV for the majority spin and 0.00 eV for the minority spin, which add in squares. In these sums the two spins have 0.16 and 0.00 states per eV and atom. With one relaxation time, the current's spin polarisation is 100%, in favour of the majority spin.", "The remaining notes are on the crystal's structure and ground state.", "The crystal comes out as a metal with its U, which suits insulators: a U favours moments, and an order of charges or orbitals that would open a gap can be missed."]}, "run_times": {"this_property": ["r²SCAN+U single point with band energies, 3 runs (19 atoms, 8×8×8 k-mesh, spin-polarised): from 24 s (bands at 20 k-points) to 90 s (bands at 320 k-points) on 16 vCPUs (Intel Xeon), summing to 2.4 min.", "BoltzTraP2, band interpolation and Boltzmann transport, 2 runs (19 atoms, 4 bands): 3 s (20 irreducible k-points) and 3 s (35 irreducible k-points) on 4 vCPUs (AMD EPYC).", "Together these used 38 vCPU-minutes."]}}